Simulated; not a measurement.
{"formula": "Fr2NpBr6", "space_group": "Fm-3m", "property": "electric field gradients and quadrupole couplings", "method": {"name": "r²SCAN+U (U = 1 eV on Np)", "program": "dft", "known_error": "In our tests on 74 crystals, none a known magnet or with a U, 83 quadrupole couplings lay typically 10% from the measured ones, but small ones can be far off, and in four salts with nearly degenerate d orbitals Fe's Mössbauer splittings were mostly 1.6 to 3 times too large."}, "notes": ["The gradients are for atoms at rest. Vzz is the tensor's principal value of largest size. A coupling is the size of eQVzz/h, for the isotope's tabulated quadrupole moment Q (Stone, IAEA, INDC(NDS)-0833, 2021).", "Spin–orbit coupling is left out, which can move the gradients at and beside Np. In our tests it moved some heavy elements' by next to nothing, and Bi's in Bi₂Se₃ by over half.", "The gradients are those of the magnetic state, whose order, uneven filling of the orbitals or slight distortion can give a site a gradient or an asymmetry that the structure's symmetry forbids. Where it makes a site's atoms differ, the largest is given. An NQR line leaves out the hyperfine field of that order, which would split it.", "The remaining notes are on the crystal's structure and ground state.", "Nearly all the compounds of Fr from which the hull is built are copies of like elements' compounds, so a missing competing phase is likelier than usual.", "The ground state's moments on neptunium are the spins alone, without the orbital moments that spin–orbit coupling brings. The real moments on neptunium, and their order, may be quite different, or they may vanish.", "With spin–orbit coupling a gap in r²SCAN+U is usually too narrow, so it needn't be nearer the real one than the gap without.", "r²SCAN+U can choose the wrong magnetic order, or give one to a crystal that really has none."], "caution": "The crystal's structure or ground state is in some doubt; see the notes after the results.", "values": {"sites": {"Fr": {"Vzz_1e21_V_per_m2": 0.0}, "Np": {"Vzz_1e21_V_per_m2": null}, "Br": {"Vzz_1e21_V_per_m2": 8.32, "asymmetry": 0.0, "Vzz_axis": "along ⟨100⟩ (towards a neighbouring Np)", "isotope": "79Br", "quadrupole_coupling_size_MHz": 62.1, "highest_NQR_line_MHz": 31.1}}}, "structure": {"cell": {"a": 11.304}, "sites": [["Fr", "8c", 0.25, 0.25, 0.25], ["Np", "4a", 0, 0, 0], ["Br", "24e", 0.2452, 0, 0]], "relaxed_in": "r²SCAN+U (U = 1 eV on Np)", "starting_structure": "a guess, made by putting other elements into another crystal's structure, with its cell estimated from like compounds, by learned potentials and a fit to DFT's volumes"}, "ground_state": {"method": "r²SCAN+U", "program": "dft", "energy_above_hull_meV_per_atom": 0, "magnetic_order": "antiferromagnetic", "kind_of_order_is_decided_in_this_method": false}, "notes_on_the_results": {"notes": ["In 10²¹ V/m², Vzz comes out as +0.02 (asymmetry 0.00) at Np. That isn't given as a value, since the f shell may be partly filled, and this calculation can't be relied on for which of its orbitals are filled.", "Among the atoms of Br, Vzz lies along 3 different directions.", "By Löwdin's projections, Br's p orbital along the axis of Vzz holds 1.72 electrons, and the two across it 1.86 each on average. These counts move charge from anions to cations, so they compare only between sites with like neighbours, and to about 0.03 electron. In our tests an imbalance of under 0.2 electron followed the gradient poorly.", "The remaining notes are on the crystal's structure and ground state.", "The magnetic order is undecided, since the lowest states are too close to rank with confidence. The spins lie 8.0 Å or more apart and hardly couple, so they would be paramagnetic at all but the lowest temperatures.", "The gap depends on the order: in r²SCAN+U and on the same k-points, another state, with a net moment of 3.0 μB per formula unit, has a gap that is 0.12 eV narrower.", "The electrons with a U may settle in several states, and this is the lowest that a search found in this cell."]}, "run_times": {"this_property": ["r²SCAN+U single point with electric field gradients (18 atoms, 64 k-points, spin-polarised): 21 s on 16 vCPUs (Intel Xeon).", "r²SCAN+U single point (18 atoms, 64 k-points, spin-polarised): 27 s on 16 vCPUs (Intel Xeon).", "Together these used 13 vCPU-minutes."]}}